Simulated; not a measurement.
{"formula": "WO(P2O7)", "space_group": "Pnma", "property": "Seebeck coefficient against doping and temperature", "of": {"carriers": "holes"}, "method": {"name": "Boltzmann equation at a constant relaxation time, on HSE06's bands with spin–orbit coupling, as our own script fitted them to its levels and r²SCAN's", "program": "The DFT code and BoltzTraP2 26.3.1", "known_error": "In our only tests with gaps over 1 eV in r²SCAN, on three oxides and TiCoSb, whose gaps reach 2.2 eV, it fell short of all 14 measured coefficients, typically by a third. Our checks add no k-points between the lines that a note describes, so a value can occasionally be off by several times what they show, above all where many bands cross near an edge, as in a supercell."}, "notes": ["Each mass is that of one parabolic band with as many holes and the same conductivity or Seebeck coefficient.", "The values without an axis are for grains of all orientations side by side.", "While one sign of carrier conducts, the coefficient depends on how the relaxation time changes with energy, and not on its length. The second set of values has scattering in proportion to the density of states, which in doped crystals missed measurements by more, nearly always falling short, and sometimes had the wrong sign.", "Doping only moves the Fermi level in the static crystal's bands, which is crude at 10²¹ per cm³. Phonon drag and polarons are left out, and whether the crystal can be so doped or so heated isn't calculated.", "The remaining notes are on the crystal's structure and ground state.", "A real form can lie above another if it is made at high pressure or temperature. DFT can also misrank two forms, as r²SCAN puts rutile above anatase, and hcp Co above bcc.", "The gap in r²SCAN+rVV10 is typically 20 to 30% too narrow, by our tests."], "caution": "Some of these results are doubtful; see the notes after them.", "values": {"net_doping_per_cm3": [1e+18, 1e+19, 1e+20, 1e+21], "seebeck_coefficient_microvolt_per_K": {"300 K": [697, 499, 302, 118], "600 K": [762, 564, 366, 169], "900 K": [794, 596, 398, 199]}, "seebeck_coefficient_with_scattering_by_density_of_states_microvolt_per_K": {"300 K": [645, 447, 252, 86], "600 K": [735, 537, 339, 151], "900 K": [777, 579, 380, 185]}, "seebeck_coefficient_by_axis_microvolt_per_K": {"a": {"300 K": [657, 459, 261, null], "600 K": [null, null, null, null], "900 K": [null, null, null, null]}, "b": {"300 K": [721, 523, 326, 141], "600 K": [775, 577, 378, 178], "900 K": [798, 600, 401, 200]}, "c": {"300 K": [691, 493, 296, 116], "600 K": [776, 577, 380, 189], "900 K": [815, 617, 419, 223]}}, "conductivity_over_relaxation_time_1e18_per_ohm_m_s": {"300 K": [0.0035, 0.034, 0.34, 2.6], "600 K": [0.0022, 0.022, 0.22, 1.9], "900 K": [0.0016, 0.016, 0.16, 1.4]}, "conductivity_over_relaxation_time_by_axis_1e18_per_ohm_m_s": {"a": {"300 K": [0.003, 0.03, 0.29, null], "600 K": [null, null, null, null], "900 K": [null, null, null, null]}, "b": {"300 K": [0.0054, 0.054, 0.54, 4.8], "600 K": [0.004, 0.04, 0.4, 3.7], "900 K": [0.0031, 0.031, 0.3, 2.8]}, "c": {"300 K": [0.0019, 0.019, 0.18, 1.4], "600 K": [0.0012, 0.012, 0.12, 1.1], "900 K": [0.00098, 0.0098, 0.097, 0.9]}}, "fermi_level_below_the_valence_band_top_eV": {"300 K": [-0.15, -0.09, -0.03, 0.04], "600 K": [-0.37, -0.25, -0.13, 0.01], "900 K": [-0.59, -0.41, -0.23, -0.04]}, "conductivity_mass_in_electron_masses": {"300 K": [8.2, 8.2, 8.4, 11], "600 K": [13, 13, 13, 15], "900 K": [18, 18, 18, 20]}, "seebeck_mass_in_electron_masses": {"300 K": [4.8, 4.8, 4.8, 4.4], "600 K": [4.0, 4.0, 4.0, 3.6], "900 K": [3.4, 3.4, 3.4, 3.2]}, "highest_power_factor_over_relaxation_time_1e10_W_per_m_K2_s": {"300 K": 4.4, "600 K": 5.5, "900 K": 5.7}, "doping_at_that_power_factor_per_cm3": {"300 K": 4e+20, "600 K": 8e+20, "900 K": 1e+21}, "seebeck_coefficient_at_that_power_factor_microvolt_per_K": {"300 K": 180, "600 K": 192, "900 K": 199}, "gap_of_these_bands_eV": 3.62}, "structure": {"cell": {"a": 16.354, "b": 5.164, "c": 6.64}, "sites": [["W", "4c", 0.1254, 0.25, 0.1158], ["P", "4c", 0.3333, 0.25, 0.2854], ["P", "4c", 0.4254, 0.25, 0.9001], ["O", "4c", 0.0131, 0.25, 0.6371], ["O", "4c", 0.0243, 0.25, 0.0697], ["O", "4c", 0.2546, 0.25, 0.173], ["O", "4c", 0.4065, 0.25, 0.134], ["O", "8d", 0.1248, 0.5143, 0.318], ["O", "8d", 0.1556, 0.5104, 0.9171]], "relaxed_in": "r²SCAN+rVV10", "starting_structure": "a calculated one from the Materials Project"}, "ground_state": {"method": "r²SCAN+rVV10", "program": "dft", "energy_above_hull_meV_per_atom": 14, "magnetic_order": "none"}, "notes_on_the_results": {"notes": ["The holes are so heavy that they may hop rather than move in bands, which the calculation assumes.", "The bands are r²SCAN's, corrected by a fit to HSE06's own levels at 35 k-points. Near the edges the fit misses a point that is left out of it by about 1 meV, on average.", "The bands have a gap of 3.62 eV, against a gap of 2.52 eV in r²SCAN with spin–orbit coupling.", "The sums count the calculated bands' states within 1.2 eV of the band edges, with BoltzTraP2's limit on the Fermi function's argument (fd._FD_XMAX) set to 60. For the second set, our script finds the mean squared velocity at each energy in bins of 0.005 meV, on up to eight randomly shifted k-meshes.", "BoltzTraP2 interpolated the bands from 432 k-points that symmetry leaves distinct, and misses further points near the edges by about 1 meV. The crystal's lattice planes lie up to 16.4 Å apart, so each k-point near a band edge was put on a line of 16 across the zone, at right angles to those planes. As a check, the sums were repeated with lines of half as many, and with a Fourier series that is smoother from one line to the next, each time with other random shifts. That changes the given tables of Seebeck coefficients and conductivities by 5% or less, with a coefficient's size taken as at least 86 μV/K and at most 500. Any that it changes by over 5%, or doesn't give, is null, as is an axis's coefficient wherever its conductivity is. So is any mass or power factor that rests on one, or itself changes by over 10%, or whose best doping isn't settled.", "The highest power factor is sought among the dopings of 10¹⁷ to 10²¹ per cm³ that give the coefficient the carriers' own sign, and leave the Fermi level within 0.5 eV of the gap. At 900 K it is still rising at one of those limits.", "The remaining notes are on the crystal's structure and ground state.", "The crystal lies 14 meV per atom above another structure of this formula, one from the Materials Project in space group C2/m."]}, "run_times": {"this_property": ["r²SCAN single point (44 atoms, 18 k-points): 23 s on 4 vCPUs (AMD EPYC).", "r²SCAN single point (44 atoms, 72 k-points): 15 s on 16 vCPUs (AMD EPYC).", "r²SCAN single point with band energies (44 atoms, 18 k-points, bands at 48 k-points): 21 s on 16 vCPUs (AMD EPYC).", "r²SCAN single point with band energies (44 atoms, 18 k-points, bands at 4 k-points): 22 s on 4 vCPUs (AMD EPYC).", "r²SCAN+SOC single point with band energies, 7 runs (44 atoms, 18 k-points): from 21 s (bands at 5 k-points) to 95 s (bands at 22 k-points) on 16 vCPUs, summing to 7.2 min.", "Gaussian-process model of a hybrid's correction to the bands, 3 runs: 1 to 2 s each on 4 vCPUs (AMD EPYC), summing to 5 s.", "HSE06+SOC single point with band energies, 5 runs (44 atoms, 8 k-points, bands at 6 k-points, light settings): 1.7 to 3.1 min each on 32 vCPUs, summing to 12 min.", "r²SCAN+SOC single point with band energies, 5 runs (44 atoms, 18 k-points, bands at 53 k-points): 92 s to 2.3 min each on 16 vCPUs (Intel Xeon), summing to 10 min.", "BoltzTraP2, band interpolation and Boltzmann transport, 3 runs (44 atoms, 21 bands): from 18 s (228 irreducible k-points) to 34 s (432 irreducible k-points) on 4 vCPUs (AMD EPYC), summing to 72 s.", "Together these used 11 vCPU-hours."]}}